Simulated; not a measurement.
{"formula": "Rb2BeSiSe4", "space_group": "Fddd", "property": "orbital make-up of the electronic states", "method": {"name": "r²SCAN+rVV10, with Löwdin's projections of the states", "program": "our DFT code", "known_error": "In our tests on 61 crystals, our DFT code and VASP agreed within 0.05 eV on a centre and 1 point on a share nine times in ten, but another choice of orbitals often changes a share by 10 to 60% of itself, and typically moves a centre by 0.1 eV, or by 0.3 for an early metal's d and 0.7 for a metal's p."}, "notes": ["Our DFT code projects the states on free atoms' orbitals, made orthogonal by Löwdin's method, and our own script averages over energy, so counts and shares are approximate.", "A shell's centre is the mean energy of the middle 80% of its filled states, over all its element's atoms, and its marks are the means around their 10% and 90% points. Its count includes its share of the bonds, so a formally empty shell has one too.", "Energies are from the valence-band top, and states are counted down to −17 eV. A shell may have gaps between its marks, so its centre is a mean and needn't be a level. Weight in a distant band can pull a mark far out, and the centre too.", "The shares of the highest filled and the lowest empty state are means over any states that are degenerate with them. Those within 0.3 eV can differ, since a flatter band nearby can outweigh that state.", "These states are calculated without spin–orbit coupling, which would split Rb 4p and Se 4p.", "The remaining notes are on the crystal's structure and ground state.", "The gap in r²SCAN+rVV10 is typically 20 to 30% too narrow, by our tests."], "caution": "Some of these results are doubtful; see the notes after them.", "values": {"filled_shells": {"Rb 4p": {"electrons_per_atom": 6.0, "centre_eV": -10.82, "lower_mark_eV": -10.9, "upper_mark_eV": -10.7}, "Si 3p": {"electrons_per_atom": 2.2, "centre_eV": null, "lower_mark_eV": null, "upper_mark_eV": -3.0}, "Se 4p": {"electrons_per_atom": 4.7, "centre_eV": -2.04, "lower_mark_eV": -4.7, "upper_mark_eV": -0.5}}, "shares_within_0.3_eV_of_the_valence_band_top_percent": {"Se 4p": 97, "the rest": 3}, "shares_within_0.3_eV_of_the_conduction_band_bottom_percent": {"Se 4p": 29, "Si 3p": 1, "the rest": 69}, "shares_of_the_highest_filled_state_percent": {"Se 4p": 99, "the rest": 1}, "shares_of_the_lowest_empty_state_percent": {"Se 4p": 24, "Si 3p": 3, "the rest": 74}}, "structure": {"origin_choice": 2, "cell": {"a": 5.703, "b": 13.408, "c": 24.153}, "sites": [["Rb", "16g", 0.125, 0.125, 0.3048], ["Be", "8a", 0.125, 0.125, 0.125], ["Si", "8b", 0.125, 0.125, 0.625], ["Se", "32h", 0.1245, 0.2826, 0.4267]], "relaxed_in": "r²SCAN+rVV10", "starting_structure": "a calculated one from the Alexandria database"}, "ground_state": {"method": "r²SCAN+rVV10", "program": "our DFT code", "energy_above_hull_meV_per_atom": 12, "magnetic_order": "none"}, "notes_on_the_results": {"notes": ["Part of Si 3p lies far down, among the s bands, which pull its lower mark down to −12.6 eV, and can pull its centre too, which comes out at −5.97 eV, so neither is given as a value.", "The highest energy at which Rb 4p holds most of the states is −10.66 eV, and the next band begins 3.75 eV above that.", "The rest of the states lies in shells that aren't named, such as most elements' outer s, or in no orbital, as between the atoms. At the conduction-band bottom it is so large that the named shells are a poor description. Most metals' empty p shells aren't projected on, so their neighbours' counts and shares take in part of that weight."]}, "run_times": {"this_property": ["Our DFT code, r²SCAN+rVV10 single point with density of states (16 atoms, 5×5×5 k-mesh, 11×11×11 k-mesh for the density of states): 2.4 min on 16 vCPUs (Intel Xeon)."]}}